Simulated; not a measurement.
{"property": "binding energies and charge levels of a defect pair", "host": "α-quartz SiO₂", "formula": "SiO2", "space_group": "P3_221", "defect": "F on a site of O next to an interstitial F", "symbol": "F_O–F_i", "method": "The defects' values and the gaps are calculated by DFT, and not measured. The main ones are the hybrid HSE06's, with PBE0's and r²SCAN's beside them where those were obtained. The program is the DFT code, a plane-wave PAW code, at 420 eV, with one mean-value k-point in each supercell. In every functional the cell is held at r²SCAN's lattice, and the host's sites and the distances between them are r²SCAN's. At each charge r²SCAN relaxed many starts in the small cell (sites, bonds made or broken, spins and random moves), and the best of those in the main cell. HSE06 then relaxed the best few at the charges that might be stable, with further starts where a carrier might settle on one atom. PBE0, whose gap is wider, relaxed HSE06's lowest states again. Charged cells have Kumagai and Oba's correction (Phys. Rev. B 89, 195205), by our own code, with the static permittivity. Band edges are the perfect crystal's in the same functional, a hybrid's from a coarse mesh plus r²SCAN's change to a fine one, and they aren't shifted to the measured gap. As a check of the size, r²SCAN's lowest structures were relaxed again in the large cell. There is no spin–orbit coupling, dispersion term or vibrational energy. Each run's spin is collinear and fixed. Open shells with no net spin were tried only on dangling bonds in a covalent crystal, or where some moments had turned over by themselves. Holes on separate anions were mostly tried only with parallel spins, so their net spin is undecided.", "known_error": "Against 60 measured levels of pairs, most of them in Si and none a deep one in an oxide, this method's HSE06 missed by 0.09 eV on average and by at most 0.42, so close levels or spins may be in the wrong order, and 14 of the 60 came out metastable or at or beyond a band's edge. Against 18 measured binding energies HSE06 missed by 0.21 eV on average and by at most 0.74, nearly always binding too strongly. Other functionals' values weren't checked against measurements. Levels in wide-gap oxides and nitrides are probably less sure, since they move with the share of exact exchange. The large cell moved about 95% of r²SCAN's levels and bindings by 0.09 eV or less, though it tends to move a layered host's further. Searching 61 defects again, with three times the random moves, found a lower state in HSE06 for 5 of them, by 0.2 to 0.5 eV, and at 7 of 183 stable charges.", "definitions": "The two parts are nearest neighbours of their kinds of site, and an interstitial lies beside its partner or on an atom beside it. A binding energy is the separate parts' energy less the pair's, so it's positive where they attract. At a fixed charge the parts share it in the cheapest way that their counted states allow, which may leave a hole (h⁺) or an electron (e⁻) to the crystal. At a given Fermi level each has its own stable charge, and electrons come and go at that level. A neutral defect is the lowest of its neutral state and its charged ones with their carriers given to the crystal, at the band's edge or self-trapped. Each charge has the lowest sites, shape and spin that were found for it, so a level may join states on unlike sites. Levels are thermodynamic. Stable charges, structures and unlabelled values are HSE06's. A level at or just beyond an edge is of a localised state, and may lie inside the real gap, above all where HSE06's is too narrow. Another functional's values are for the same charges, from its own valence band, and may lie outside its own gap. They're left out where no such state was obtained in it, or its lowest isn't counted. A state isn't counted if a carrier has over 30% of its weight spread on the far half of the atoms, so shallow, hydrogen-like levels are missing, and such a donor or acceptor shows as charged across the gap. Nor is one in which the host breaks down at an extreme charge, by joining its anions with more holes than the parts bring or by further atoms leaving their sites, though most that have a milder charge's shape do count, as do most pairs with v_O at +2. Such states weren't searched in full. A state's energy is its cell's less the perfect cell's, with its electrons exchanged at the valence band's top and no reservoir for its atoms. Its nearest atoms are in Å from its middle. An atom's moment is the spin in its share of the cell, which can be a neighbour's dangling bond's. A small v is a vacancy.", "notes_with_values_in_HSE06_unless_they_name_another_method": ["Some of these results are doubtful; see the notes after them."], "band_gap_eV": {"HSE06": 7.78, "PBE0": 8.55, "r2SCAN": 6.6}, "binding_energies": {"at_fixed_charge": [{"reaction": "F_O(+1) + F_i(-1) → F_O–F_i(0)", "binding_eV": {"HSE06": 3.17, "PBE0": 3.17, "r2SCAN": 3.14, "r2SCAN_in_the_large_cell": 3.17}}, {"reaction": "F_O(-1) + F_i(-1) → F_O–F_i(-2)", "binding_eV": {"HSE06": -0.61, "PBE0": -0.61, "r2SCAN": -0.6, "r2SCAN_in_the_large_cell": -0.57}}], "by_fermi_level_in_HSE06": [{"fermi_level": "the valence band's top", "reaction": "F_O(+1) + F_i(+1) + 2 e⁻ → F_O–F_i(0)", "binding_eV": {"HSE06": 0.24}}, {"fermi_level": "mid-gap", "reaction": "F_O(+1) + F_i(-1) → F_O–F_i(0)", "binding_eV": {"HSE06": 3.17}}, {"fermi_level": "the conduction band's bottom", "reaction": "F_O(-1) + F_i(-1) → F_O–F_i(-2)", "binding_eV": {"HSE06": -0.61}}], "between_neutral_defects_in_HSE06": {"binding_eV": {"HSE06": 6.58}, "with_their_carriers_in_the_crystal": []}}, "stable_charges_in_HSE06": [0, -2], "charge_transition_levels": [{"transition": "(0/-2)", "above_valence_band_eV": {"HSE06": 7.07, "PBE0": 7.46, "r2SCAN": 6.18, "r2SCAN_in_the_large_cell": 6.18}, "below_conduction_band_in_HSE06_eV": 0.71}], "levels_of_metastable_charges_between": [{"transition": "(-1/-2)", "above_valence_band_eV": {"HSE06": 5.96, "r2SCAN": 5.16}, "below_conduction_band_in_HSE06_eV": 1.83}], "parts_alone": {"F_O": {"stable_charges_in_HSE06": [1, -1], "charge_transition_levels": [{"transition": "(+1/-1)", "above_valence_band_eV": {"HSE06": 5.18, "PBE0": 5.58, "r2SCAN": 4.31, "r2SCAN_in_the_large_cell": 4.31}, "below_conduction_band_in_HSE06_eV": 2.6}], "levels_of_metastable_charges_between": [{"transition": "(+1/0)", "above_valence_band_eV": {"HSE06": 5.45, "PBE0": 5.85, "r2SCAN": 4.51, "r2SCAN_in_the_large_cell": 4.53}, "below_conduction_band_in_HSE06_eV": 2.33}, {"transition": "(0/-1)", "above_valence_band_eV": {"HSE06": 4.91, "PBE0": 5.3, "r2SCAN": 4.1, "r2SCAN_in_the_large_cell": 4.08}, "below_conduction_band_in_HSE06_eV": 2.88}]}, "F_i": {"stable_charges_in_HSE06": [1, 0, -1], "charge_transition_levels": [{"transition": "(+1/0)", "above_valence_band_eV": {"HSE06": 0.88, "PBE0": 1.27, "r2SCAN": -0.11, "r2SCAN_in_the_large_cell": -0.09}, "below_conduction_band_in_HSE06_eV": 6.9}, {"transition": "(0/-1)", "above_valence_band_eV": {"HSE06": 2.05, "PBE0": 2.44, "r2SCAN": 1.3, "r2SCAN_in_the_large_cell": 1.3}, "below_conduction_band_in_HSE06_eV": 5.74}]}}, "states": [{"method": "HSE06", "charge": 2, "stable_for_fermi_levels_eV": null, "net_spin_μB": 0, "structure": "One F lies between the sites, with 1 O at 1.40 Å. One F lies on a 2-fold site of O, with 2 Si at 1.74 to 1.78 Å. Those two atoms are 2.61 Å apart.", "energy_eV": {"HSE06": -1047.647}, "of_which_Kumagai_Oba_correction_eV": 1.496}, {"method": "HSE06", "charge": 1, "stable_for_fermi_levels_eV": null, "net_spin_μB": 1, "structure": "One F lies 0.37 Å from a 2-fold site of O, with 1 Si at 1.58 Å. One F lies between the sites, with 1 Si at 1.60 Å. Those two atoms are 4.33 Å apart. Its largest moments, in μB, are 0.47 on O and 0.38 on O.", "energy_eV": {"HSE06": -1048.358}, "of_which_Kumagai_Oba_correction_eV": 0.376}, {"method": "HSE06", "charge": 0, "stable_for_fermi_levels_eV": [0.0, 7.07], "net_spin_μB": 0, "structure": "One F lies 0.42 Å from a 2-fold site of O, with 1 Si at 1.58 Å. One F lies between the sites, with 1 Si at 1.58 Å. Those two atoms are 4.27 Å apart.", "energy_eV": {"HSE06": -1048.479}, "of_which_Kumagai_Oba_correction_eV": 0, "nearest_atoms": ["F 1.74 0.77 0.97", "F -1.74 -0.77 -0.97", "Si -0.54 -0.06 -0.24", "Si 2.65 -0.04 1.98", "O 0.70 -0.91 -0.75"], "next_state_found": {"method": "HSE06", "higher_by_eV": {"HSE06": 0.24}, "net_spin_μB": 0, "structure": "One F lies between the sites, with 1 Si at 1.58 Å. One F lies between the sites, with 1 Si at 1.58 Å. A 2-fold site of O is empty, 1.17 Å from the F and 1.20 Å from the F. Those two atoms are 2.33 Å apart."}}, {"method": "HSE06", "charge": -1, "stable_for_fermi_levels_eV": null, "net_spin_μB": 1, "structure": "One F lies between the sites, with 1 Si at 1.66 Å. One F lies between the sites, with 2 Si at 1.73 to 2.20 Å and 1 F at 2.25 Å. A 2-fold site of O is empty, 1.27 Å from the F and 1.62 Å from the F. Those two atoms are 2.25 Å apart. Its largest moments, in μB, are 0.56 on Si and 0.10 on F.", "energy_eV": {"HSE06": -1040.295}, "of_which_Kumagai_Oba_correction_eV": 0.306}, {"method": "HSE06", "charge": -2, "stable_for_fermi_levels_eV": [7.07, 7.78], "net_spin_μB": 0, "structure": "One F lies between the sites, with 1 Si at 1.70 Å. One F lies between the sites, with 1 Si at 1.72 Å. A 2-fold site of O is empty, 1.65 Å from the F and 2.11 Å from the F. Those two atoms are 2.44 Å apart. Of the host's other atoms, these have drawn together: Si–Si from 3.06 to 2.46 Å.", "energy_eV": {"HSE06": -1034.338}, "of_which_Kumagai_Oba_correction_eV": 1.319, "nearest_atoms": ["F -1.09 -0.33 0.38", "F 0.57 0.61 -1.15", "Si 0.38 -0.87 -0.30", "Si 1.47 0.64 1.30", "O 0.21 -2.38 0.58"], "next_state_found": {"method": "HSE06", "higher_by_eV": {"HSE06": 0.12}, "net_spin_μB": 0, "structure": "One F lies between the sites, with 1 Si at 1.71 Å. One F lies between the sites, with 1 Si at 1.77 Å. A 2-fold site of O is empty, 3.56 Å from the F and 2.19 Å from the F. Those two atoms are 2.40 Å apart. Of the host's other atoms, these have drawn together: Si–Si from 3.06 to 2.39 Å."}}], "search": {"charges_tried": [-4, -3, -2, -1, 0, 1, 2], "r2SCAN_relaxations_in_the_small_cell": 484, "r2SCAN_relaxations_in_the_main_cell": 60, "HSE06_relaxations": 26}, "host_crystal": {"lattice": "relaxed in r²SCAN", "primitive_cell_Å": ["4.9208 0.0000 0.0000", "-2.4604 4.2615 0.0000", "0.0000 0.0000 5.4165"], "atoms_Å": ["Si 2.3079 0.0000 3.6110", "Si -1.1539 1.9987 1.8055", "Si 1.3064 2.2628 0.0000", "O -1.0889 3.1153 2.9720", "O 0.3069 1.7608 1.1665", "O 0.7820 3.6469 4.7775", "O 3.2424 0.6146 2.4444", "O 1.3715 1.1462 4.2499", "O 2.7673 2.5007 0.6389"], "static_permittivity_in_r2SCAN_xx_yy_zz": [4.4, 4.4, 4.6], "supercells": {"small": {"atoms": 72, "nearest_image_Å": 10.1}, "main": {"atoms": 144, "nearest_image_Å": 13, "matrix": [[-2, 1, 0], [-2, -3, 0], [2, 1, 2]], "k_point": [0.23, -0.23, -0.25]}, "large": {"atoms": 288, "nearest_image_Å": 16.9}}}, "notes_on_the_results": {"notes_with_values_in_HSE06_unless_they_name_another_method": ["F_O(0) has more of the host's atoms off their sites than at +1, so its further carriers may be held by the rearranged host as much as by the defect.", "F_i(+1) is metastable: in r²SCAN the same atoms are 0.52 eV lower as another defect, which isn't counted and wasn't itself searched. There: One O lies between the sites, with 1 O at 1.52 Å and 1 Si at 1.65 Å. One F lies 0.48 Å from a 2-fold site of O, with 2 Si at 1.69 to 1.83 Å. Those two atoms are 2.38 Å apart.", "F_i(+1) is metastable: in HSE06 the same atoms are 0.21 eV lower as another defect, which isn't counted and wasn't itself searched. There: One O lies between the sites, with 1 O at 1.45 Å and 1 Si at 1.62 Å. One F lies 0.62 Å from a 2-fold site of O, with 2 Si at 1.72 Å. Those two atoms are 2.37 Å apart. Of the host's other atoms, these have drawn apart: Si–O from 1.61 to 2.31 Å.", "In r²SCAN, at some Fermi levels, the atoms of F_i are lower as another defect of charge +1, which isn't counted. There: One O lies between the sites, with 1 O at 1.52 Å and 1 Si at 1.65 Å. One F lies 0.48 Å from a 2-fold site of O, with 2 Si at 1.69 to 1.83 Å. Those two atoms are 2.38 Å apart."]}, "run_times": ["search of many r²SCAN relaxations, four at a time, in the small cell, 11 runs (72 to 73 atoms): 788 to 1,498 s each on 16 vCPUs (AMD EPYC).", "r²SCAN relaxation, in the main cell, 61 runs: 29 to 226 s each on 8 vCPUs (AMD EPYC, Intel Xeon).", "HSE06 band edges, in the primitive cell (9 atoms): 14 s on 32 vCPUs (AMD EPYC).", "r²SCAN band edges, in the primitive cell, 2 runs (9 atoms): 5 to 16 s each on 32 vCPUs (AMD EPYC).", "HSE06 relaxation, in the main cell, 27 runs: 5 to 17 s each on one H100.", "r²SCAN relaxation, in the large cell: 27 s on 32 vCPUs (AMD EPYC).", "r²SCAN relaxation, in the large cell, 3 runs: 6 to 8 s each on one H100.", "PBE0 relaxation, in the main cell, 4 runs: 5 to 13 s each on one H100.", "PBE0 band edges, in the primitive cell (9 atoms): 12 s on 32 vCPUs (AMD EPYC)."]}